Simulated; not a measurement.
{"fragment": "chd", "formula": "C6H8", "covered_by": "(MeCp)*, 3 in the cell, or 1.9 a nm²", "abbreviations": {"MeCp": "methylcyclopentadienyl, C6H7", "chd": "1,3-cyclohexadiene, C6H8"}, "face": "Ir(111)", "about": "Part of a network of reactions for the thermal atomic layer deposition of Ir on itself. The slab was cut from the crystal at rev-vdW-DF2's lattice (a = 3.859 Å), and is 11.1 Å thick, with its lowest 67% of atoms held. In rev-vdW-DF2's tests of this slab with Cl, CO and an adatom, a finer k-mesh than the energies' moved an energy of adsorption by up to 0.02 eV (1.0%), a wider cell (where the site was the same) by 0.05 eV (2.3%), and more held layers by 0.06 eV (2.9%), where the percentages are of those energies' mean size.", "method": "Plane-wave PAW DFT in our DFT code. rev-vdW-DF2 made the structures and vibrations, from starts that learned potentials proposed, and r²SCAN+rVV10, optB88-vdW and RPBE are single points on those structures. optB88-vdW is close kin to rev-vdW-DF2, so their agreement shows little. RPBE has no dispersion, so it binds large fragments too weakly, to the slab and to each other. A star marks what is adsorbed. Energies are electronic, with no zero-point energy unless they say so. PET-MAD ran with D3 dispersion. The slab is Ir150, with its lowest 100 atoms held, in a cell of 1.61 nm² by 27.5 Å, with a dipole correction. Its k-mesh is 2×2 shifted for structures and 3×3 shifted for energies, which are extrapolated from a Gaussian smearing of 0.2 eV. Each energy had a search for lower electronic states. rev-vdW-DF2's also tested for a magnet, and the other methods have spin only where it found one. In a bond or a structure the slab's atoms are marked (s) and the layer's (l), and z is from the slab's highest atom under the layer alone. Atoms count as bonded within 1.22 times the sum of their covalent radii plus 0.1 Å, and hollows of different stacking aren't told apart. Wavenumbers are with the slab held still, so by the reduced mass the stretch of a bond to one of its atoms is too low, by up to about half where that atom is much the lighter. The layer is held still too, so the stretch of a heavy atom's bond to one of its light atoms can be several times too low. The layer's copies are spectators, and whatever the equation names is added to them. Every structure has that same count, which stay whole on the slab but are arranged anew, and its energy is taken against the layer alone, as its own search arranged it, which needn't be the lowest way. What is added can squeeze the spectators into the rest of a small cell, which can cost more than on a wide face at this coverage. Only a metal atom that is added, bare or in a complex, may bond to spectators, and not if one of its ligands is their like. Any other bond to one counts as another species, and so as another step. Whether such a layer would form, or last at a process's temperature, isn't tested here.", "the_layer_alone_in_rev-vdW-DF2": {"copies_by_their_bonds": {"C to 1 Ir (×5)": 3}}, "known_errors": ["Against 9 binding energies of H, O and small molecules on Ru, Rh and Ir, derived from measurements, the mean absolute error was 0.33 eV (29% of the mean size) in rev-vdW-DF2, 0.49 (43%) in r²SCAN+rVV10, 0.33 (29%) in optB88-vdW and 0.29 (25%) in RPBE. In rev-vdW-DF2, all of them were too strong. RPBE's error is mostly that of NH₃ and two alkanes, which it binds too weakly or not at all. In rev-vdW-DF2, 7 differences between them of over 0.2 eV (0.61 on average) were 25% off, and 100% had the right sign. So rev-vdW-DF2 missed our pass mark (0.2 eV and 25%, with differences under 50% off and 85% right in sign). Trends between faces are barely tested. No measured case had a halogen, a precursor or a large ligand, or was on Mo or a compound.", "That check is of clean faces. Among spectators only two values were checked, water's binding among O on Ru and CO's barrier to burning among O on Rh (with 0.44 of a layer, against the measured 0.5), and the mean absolute error was 0.18 eV (20% of the mean size) in rev-vdW-DF2, 0.33 (37%) in r²SCAN+rVV10, 0.18 (21%) in optB88-vdW and 0.27 (30%) in RPBE. These are too few for a pass.", "A lower arrangement may exist. A fragment that is no step's reactant has seldom had such a start.", "Of 161 random states and tops on covered faces, a search twice as long from another seed found one lower by over 0.1 eV for 29 (18%), by 1.12 eV at most, and only a higher one for 25. It found one for 1 of the 2 that had none.", "In 14 random cases with no spin in the narrower cells, VASP's r²SCAN+rVV10 gave the saddles' heights over their two ends within 0.008 eV of this program's on average (1.0% of their mean size), and 0.04 eV at worst."], "search": "The learned potential PET-MAD relaxed 73 starts, and then 32 changes to the lowest. Some were set aside, as it broke up (3 starts). Another learned potential relaxed the lowest again. DFT relaxed 3 of the proposed structures.", "reaction": "chd(g) → chd*", "its_energy_eV": {"covered": {"rev-vdW-DF2": -2.17, "r²SCAN+rVV10": -2.58, "optB88-vdW": -2.12, "RPBE": -0.1, "range": "2.48 eV, 142% of their mean size (0.46 eV without RPBE)", "signs": "agree"}, "clean": {"rev-vdW-DF2": -2.53, "r²SCAN+rVV10": -2.96, "optB88-vdW": -2.38, "RPBE": -0.81}}, "rise_from_the_clean_face_eV": {"rev-vdW-DF2": 0.36, "r²SCAN+rVV10": 0.39, "optB88-vdW": 0.27, "RPBE": 0.71, "range": "0.44 eV, 102% of their mean size (0.12 eV without RPBE)", "signs": "agree"}, "in_rev-vdW-DF2": {"bonded": "C to 1 Ir (×4)", "bonded_on_the_clean_face": "C to 1 Ir (×4)", "bonds_to_the_slab_Å": {"C1–Ir(s)": [2.24], "C3–Ir(s)": [2.15], "C5–Ir(s)": [2.14], "C13–Ir(s)": [2.18]}, "own_bonds_Å": {"C1–C3": 1.47, "C3–C5": 1.51, "C5–C7": 1.53, "C7–C10": 1.53, "C1–C13": 1.43, "C10–C13": 1.51}, "bader_charge_e": -0.24, "bader_charges_e": {"C1": -0.09, "C3": -0.08, "C5": -0.08, "C7": 0.05, "C10": 0.04, "C13": -0.07}, "work_function_eV": {"the_layer_alone": 4.01, "with_it": 3.71}, "wavenumbers_cm-1": "120 124 166 235 243 351 417 446 518 538 596 719 810 821 846 868 885 905 942 976 1028 1049 1066 1122 1143 1182 1236 1272 1300 1308 1342 1375 1400 1414 2611 2860 2904 2908 2932 2964 2969 3027", "to_the_nearest_spectators_Å": ["H12–H(l) 2.17", "H14–H(l) 2.26", "H12–H(l) 2.65"], "structure_Å": "C1 0.00 0.00 1.98; H2 0.16 1.07 2.18; C3 1.21 -0.84 1.91; H4 2.05 -0.49 2.54; C5 0.90 -2.32 1.96; H6 1.82 -2.88 2.20; C7 -0.20 -2.67 2.96; H8 -0.36 -3.76 2.97; H9 0.17 -2.38 3.96; C10 -1.51 -1.93 2.70; H11 -2.11 -1.87 3.63; H12 -2.15 -2.53 1.99; C13 -1.32 -0.54 2.15; H14 -2.09 0.18 2.44; Ir(s) -0.98 -0.37 0.01; Ir(s) 1.81 -0.41 -0.12; Ir(s) 0.46 -2.78 -0.09; H(l) -2.51 -4.60 2.52; H(l) -3.63 1.83 2.56; H(l) -4.71 -2.90 2.56"}, "notes": ["Some of the clean face's values are from a cell of another width."], "run_times": ["a search for a fragment's layers with the learned potential PET-MAD (241 atoms): 2,875 s on 16 vCPUs (AMD EPYC).", "anneals by molecular dynamics, and relaxations with a learned potential, and not DFT (189 atoms): 151 s on one shared H100.", "relaxations with a learned potential, and not DFT, 2 runs (189 to 203 atoms): 1 to 2 s each on one shared H100.", "rev-vdW-DF2 relaxation of a slab in our DFT code, 7 runs (189 to 203 atoms): 233 to 848 s each on 16 vCPUs (AMD EPYC, Intel Xeon).", "a run of our DFT code that needed more memory, 2 runs (189 atoms): 253 to 425 s each on 16 vCPUs (AMD EPYC).", "rev-vdW-DF2 single point on a slab in our DFT code, with a search for lower electronic states, 3 runs (189 to 203 atoms): 839 to 939 s each on 32 vCPUs (AMD EPYC).", "a search for a fragment's poses with the learned potential PET-MAD (164 atoms): 1,058 s on 16 vCPUs (AMD EPYC).", "a search for a fragment's poses among spectators with the learned potential PET-MAD (203 atoms): 792 s on 16 vCPUs (Intel Xeon).", "r²SCAN+rVV10 single point on a slab in our DFT code, with a search for lower electronic states (189 atoms): 792 s on 16 vCPUs (AMD EPYC).", "optB88-vdW single point on a slab in our DFT code, with a search for lower electronic states (189 atoms): 238 s on 16 vCPUs (AMD EPYC).", "RPBE single point on a slab in our DFT code, with a search for lower electronic states (189 atoms): 256 s on 16 vCPUs (AMD EPYC).", "rev-vdW-DF2 single point on a slab in our DFT code, with a search for lower electronic states (189 atoms): 169 s on 16 vCPUs (AMD EPYC).", "rev-vdW-DF2 force constants of an adsorbate by finite differences in our DFT code, 3 runs (203 atoms): 1,289 to 1,710 s each on 16 vCPUs (AMD EPYC, Intel Xeon).", "r²SCAN+rVV10 single point on a slab in our DFT code, with a search for lower electronic states (203 atoms): 543 s on 32 vCPUs (AMD EPYC).", "optB88-vdW single point on a slab in our DFT code, with a search for lower electronic states (203 atoms): 147 s on 32 vCPUs (AMD EPYC).", "RPBE single point on a slab in our DFT code, with a search for lower electronic states (203 atoms): 167 s on 32 vCPUs (AMD EPYC)."]}